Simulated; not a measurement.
{"title": "On LiF(100), one Li atom takes 1 OH in exchange for the surface's halide", "sort": "ligand exchange", "process": "A model of a step in thermal atomic layer etching. Materials and reagents are varied systematically, so this pair needn't be a known or workable etch.", "surface": "LiF(100). The reacting atom is one of the top Li atoms, chosen for its low coordination. It starts with 5 F as neighbours, of which no F is terminal.", "notation": "Each energy is that of its equation's right side less the left, so it's negative where energy is released. What isn't in square brackets is a gas.", "series": [{"series": "On fluorides and fluorinated surfaces, a metal atom takes 1 OH in exchange for the surface's halide", "what_changes": "the surface", "here": "LiF(100)"}, {"series": "On LiF(100), one Li atom takes 1 of an anionic ligand in exchange for the surface's halide", "what_changes": "the ligand", "here": "OH"}, {"series": "On fluorides and fluorinated surfaces, a metal atom takes as many OH as its valence", "what_changes": "the surface", "here": "LiF(100)"}], "method": {"slab": "The slab was cut from the crystal, at r²SCAN+rVV10's lattice, as a stoichiometric and nonpolar one whose ending the learned potential PET-MAD chose. Both its sides were relaxed in r²SCAN+rVV10 before its lowest atoms were held. For this record DFT relaxed all but the 60 held atoms of the slab's 150 (Li₇₅F₇₅), in a periodic cell of 11.58 by 11.58 Å at 118° (1.18 nm²) that is 27.5 Å high.", "dft": "Plane-wave PAW DFT in our DFT code, with a cutoff of 570 eV (around which the plane waves fade out), the Γ point alone, Gaussian smearing of 0.02 eV and a dipole correction. Each gas is one molecule in a box, at the same cutoff. Structures were converged on r²SCAN+rVV10's own forces, to 0.03 eV/Å unless a doubt says otherwise, by our optimiser, in which a learned potential only chooses the next point. Each energy is then a single point with a search for lower electronic states, magnetic ones included. The values in HSE06-D3(BJ), rev-vdW-DF2, RPBE and ωB97M-V are such single points on r²SCAN+rVV10's structures, and not those methods' own minima or saddles. RPBE has no dispersion term, so can put a state that dispersion binds, as it does a large adsorbed molecule, far too high.", "search": "Each changed surface was searched with the potential PET-MAD-S 1.6, learned from r²SCAN without spin, with D3(BJ) added, in 144 to 480 relaxations from random starts, short hot dynamics, ligands placed anew and hops of anions. Only forms in which every ligand is whole and bonded to the reacting atom, and no other metal atom has moved by over 1.6 Å, were counted. Those counts include a deeper search, from new starts and with more moves of anions, for the surface without its Li atom and 1 F. The vacancy was also searched without the limit on moves, which gained 0.1 eV at most. Molecules' shapes and spins were searched with the learned potential OrbMol-v2. DFT relaxed the lowest one or few of each, and its own lowest is given. A lower form may exist.", "crystal": "The bulk crystal is LiF in the space group Fm-3m, relaxed in r²SCAN+rVV10, with a 9×9×9 mesh of k-points."}, "known_errors": ["This sort missed our check against the temperatures at which chlorosilanes and TiCl₄ begin to etch fluoride powders, which tests only an order. Over 17 cases, the energy of an atom's whole removal from one flat face in r²SCAN+rVV10 put 28 of 38 like pairs (74%) in the measured order, where the mark was 75% and chance gives 50%. Those cases rest on seven slabs, and no other ligand or sort of surface was tested.", "A search with twice the effort and another seed led DFT to a form of one of the changed surfaces over 0.1 eV lower in 11 of 46 repeated cases (by up to 1.33 eV). Those repeats were made without any deeper search. On halides, slabs with 1.5 to 2.1 times the atoms changed 12 cases' energies by 0.076 eV on average (2.1% of their mean size), and by at most 0.22. VASP, on the same structures and where it found the same total moments, changed 26 cases' energies by 0.035 eV on average (1.3% of their mean size), and by at most 0.18. A finer k-mesh changed 24 cases' energies by 0.007 eV on average (0.2% of their mean size), and by at most 0.08.", "With two or more ligands on the atom, one search alone can miss a far lower form. ", "Molecules and crystals passed our check of the changes between like cases, against measured or tabulated enthalpies, which include the vibrations that these energies lack. r²SCAN+rVV10's mean errors, with their shares of the enthalpies' mean size, were 0.17 eV (5%) for 19 sublimations of halides, 0.10 eV (9%) for 13 gaseous dimers and adducts, 0.31 eV (33%) for 9 gas reactions that each exchange two to four F for Cl (half of it from InF₃ alone) and 0.33 eV (35%) for 4 reactions that form gaseous acetylacetonates. In the first two groups its values mostly lie above the enthalpies. On r²SCAN+rVV10's structures the four shares were 4, 8, 50 and 52% in HSE06-D3(BJ); 11, 10, 39 and 46% in rev-vdW-DF2; 43, 42, 41 and 53% in RPBE; 4, 5, 35 and 24% in ωB97M-V.", "Energies are electronic ones, extrapolated to no smearing, with no zero-point, thermal or entropy terms and no spin–orbit coupling. They hold for this slab and coverage, and the slab's size wasn't varied for this case.", "These are differences between minima. No barrier was calculated, nor any decomposition of the ligands, and each gas is the one written molecule, though some would condense or form larger ones."], "values": [{"quantity": "energy to take up the last ligand from its acid", "definition": "[the starting surface] + H₂O → [the surface with 1 OH on its Li atom and 1 F fewer] + HF", "eV": {"r²SCAN+rVV10": 1.01, "HSE06-D3(BJ)": 0.93, "rev-vdW-DF2": 0.99, "RPBE": 1.07, "ωB97M-V": 0.97}, "agreement": "The 4 methods with dispersion agree on the sign, and span 0.08 eV, or 8% of r²SCAN+rVV10's value. RPBE, without dispersion, has the same sign as r²SCAN+rVV10."}, {"quantity": "energy for the atom to leave with its ligands", "definition": "[the surface with 1 OH on its Li atom and 1 F fewer] → [the surface without its Li atom and 1 F] + Li(OH)", "eV": {"r²SCAN+rVV10": 3.94, "HSE06-D3(BJ)": 4.06, "rev-vdW-DF2": 3.54, "RPBE": 2.95, "ωB97M-V": 3.85}, "agreement": "The 4 methods with dispersion agree on the sign, and span 0.52 eV, or 13% of r²SCAN+rVV10's value. RPBE, without dispersion, has the same sign as r²SCAN+rVV10."}, {"quantity": "energy for the atom to leave as its plain halide", "definition": "[the starting surface] → [the surface without its Li atom and 1 F] + LiF", "eV": {"r²SCAN+rVV10": 4.18, "HSE06-D3(BJ)": 4.22, "rev-vdW-DF2": 3.79, "RPBE": 3.25, "ωB97M-V": 4.07}, "agreement": "The 4 methods with dispersion agree on the sign, and span 0.43 eV, or 10% of r²SCAN+rVV10's value. RPBE, without dispersion, has the same sign as r²SCAN+rVV10."}, {"quantity": "energy of the whole removal from this site", "definition": "[the starting surface] + H₂O → [the surface without its Li atom and 1 F] + Li(OH) + HF", "eV": {"r²SCAN+rVV10": 4.95, "HSE06-D3(BJ)": 4.98, "rev-vdW-DF2": 4.54, "RPBE": 4.01, "ωB97M-V": 4.82}, "agreement": "The 4 methods with dispersion agree on the sign, and span 0.44 eV, or 9% of r²SCAN+rVV10's value. RPBE, without dispersion, has the same sign as r²SCAN+rVV10."}, {"quantity": "energy of the whole removal from the bulk crystal", "definition": "[one Li atom's share of the bulk crystal] + H₂O → Li(OH) + HF", "eV": {"r²SCAN+rVV10": 3.79, "HSE06-D3(BJ)": 3.88, "rev-vdW-DF2": 3.48, "RPBE": 3.1, "ωB97M-V": 3.69}, "agreement": "The 4 methods with dispersion agree on the sign, and span 0.40 eV, or 11% of r²SCAN+rVV10's value. RPBE, without dispersion, has the same sign as r²SCAN+rVV10."}], "states": {"about": "All of these are r²SCAN+rVV10's, unless a key names another method. An atom's number is its place in the cell, and a bonded neighbour is any atom within about 1.3 times the sum of the covalent radii. A slab's gap and edges are those of the whole thin slab at its k-points, surface states and underside included, so they aren't the material's own. Where a molecule has no bound empty level, its LUMO is a state of its box. The dipole is the whole cell's, and is positive where its positive end is on top. Numbers differ from state to state. Positions are those of the reacting atom, its ligands and their bonded neighbours, or of the atoms around a vacancy, with the vacuum along +z.", "each": [{"state": "the starting surface", "formula": "Li₇₅F₇₅", "bonded_neighbours_Å": {"Li52": "F110 1.95, F129 1.99, F124 1.99, F122 1.99, F123 1.99"}, "bonds_that_tie_it_to_the_surface_Å": {"Li52": [1.95, 1.99, 1.99, 1.99, 1.99]}, "bader_charges_e": {"Li52": 0.92}, "gap_eV": {"r²SCAN+rVV10": 7.77, "HSE06-D3(BJ)": 8.75}, "band_edges_from_the_vacuum_eV": {"r²SCAN+rVV10": {"highest_filled": -8.18, "lowest_empty": -0.41}, "HSE06-D3(BJ)": {"highest_filled": -9.27, "lowest_empty": -0.53}}, "dipole_e_Å": -0.02, "positions_Å": "Li52 5.80 5.79 13.93; F110 5.79 5.79 11.98; F122 6.81 7.50 13.99; F123 4.77 4.09 13.99; F124 7.50 4.77 13.99; F129 4.09 6.81 13.99"}, {"state": "the surface with 1 OH on its Li atom and 1 F fewer", "formula": "Li₇₅HOF₇₄", "bonded_neighbours_Å": {"Li52": "F110 1.94, F124 1.97, F122 2.02, F123 2.02, O150 2.03"}, "bonds_that_tie_it_to_the_surface_Å": {"Li52": [1.94, 1.97, 2.02, 2.02]}, "ligands'_bonds_to_metal_atoms_Å": ["OH: O150–Li52 2.03, O150–Li58 2.03, O150–Li60 2.28, O150–Li61 2.02, O150–Li62 2.03"], "rise_from_its_starting_place_Å": 0.0, "bader_charges_e": {"Li52": 0.91, "O150": -1.41, "sum over the ligands": -0.88}, "gap_eV": {"r²SCAN+rVV10": 6.36, "HSE06-D3(BJ)": 7.2}, "band_edges_from_the_vacuum_eV": {"r²SCAN+rVV10": {"highest_filled": -6.81, "lowest_empty": -0.45}, "HSE06-D3(BJ)": {"highest_filled": -7.75, "lowest_empty": -0.55}}, "dipole_e_Å": 0.06, "positions_Å": "Li52 5.80 5.79 13.93; Li58 5.12 8.53 13.93; Li60 4.09 6.81 11.98; Li61 2.37 7.84 13.93; Li62 3.06 5.10 13.93; F110 5.78 5.80 11.99; F122 6.86 7.51 13.98; F123 4.78 4.04 13.98; F124 7.49 4.77 13.99; O150 4.09 6.81 14.26; H151 4.09 6.81 15.22"}, {"state": "H₂O", "formula": "H₂O", "bonded_neighbours_Å": {"H1": "O2 0.96"}, "bader_charges_e": {"H1": 0.57, "O2": -1.14}}, {"state": "HF", "formula": "HF", "bonded_neighbours_Å": {"H1": "F2 0.92"}, "bader_charges_e": {"H1": 0.72, "F2": -0.72}}, {"state": "the surface without its Li atom and 1 F", "formula": "Li₇₄F₇₄", "other_starts_relaxed_by_dft_lie_higher_by_eV": [0.29, 0.37], "bonded_neighbours_Å": {"F109": "Li59 1.89, Li22 1.92, Li50 1.93, Li53 1.93, Li51 1.97", "F123": "Li46 1.85, Li73 1.90, Li52 1.90, Li51 1.93", "F121": "Li57 1.85, Li74 1.89, Li73 1.93, Li50 1.95", "F122": "Li61 1.85, Li55 1.89, Li52 1.93, Li53 1.96", "Li59": "F92 1.85, F109 1.89, F112 1.97, F111 1.97, F113 2.01", "Li57": "F130 1.83, F121 1.85, F111 1.93, F126 1.95", "Li61": "F129 1.83, F122 1.85, F112 1.93, F127 1.94", "Li60": "F132 1.81, F127 1.90, F126 1.90, F113 1.91"}, "gap_eV": {"r²SCAN+rVV10": 7.39, "HSE06-D3(BJ)": 8.46}, "dipole_e_Å": -0.04, "positions_Å": "Li57 5.30 8.70 13.92; Li59 4.14 6.78 11.80; Li60 2.19 7.95 13.91; Li61 3.00 4.86 13.92; F109 5.76 5.81 11.91; F121 6.83 7.66 14.01; F122 4.63 3.99 14.01; F123 7.63 4.69 14.00"}, {"state": "Li(OH)", "formula": "LiHO", "bonded_neighbours_Å": {"Li1": "O2 1.58"}, "bader_charges_e": {"Li1": 0.92, "O2": -1.47}, "homo_lumo_gap_eV": {"r²SCAN+rVV10": 4.3, "HSE06-D3(BJ)": 4.77}, "positions_Å": "Li1 8.31 7.21 8.94; O2 7.92 8.20 7.76; H3 7.69 8.79 7.06"}, {"state": "LiF", "formula": "LiF", "bonded_neighbours_Å": {"Li1": "F2 1.57"}, "bader_charges_e": {"Li1": 0.93, "F2": -0.93}}]}, "run_times": ["r²SCAN+rVV10 relaxation in our DFT code, with the learned potential PET-MAD choosing the steps, 8 runs (148 to 151 atoms): 31 to 68 s each on 16 vCPUs (AMD EPYC).", "r²SCAN+rVV10 single point in our DFT code, with a search for lower electronic states, 8 runs (148 to 151 atoms): 37 to 94 s each on 16 vCPUs (AMD EPYC).", "search for low forms with the learned potential PET-MAD and D3(BJ), 5 runs (148 to 151 atoms): 1,250 to 4,570 s each on 16 vCPUs (AMD EPYC).", "search for low forms with the learned potential PET-MAD and D3(BJ) (150 atoms): 2,398 s on 32 vCPUs (AMD EPYC).", "rev-vdW-DF2 single point in our DFT code, with a search for lower electronic states, 4 runs (148 to 151 atoms): 28 to 42 s each on 16 vCPUs (AMD EPYC).", "RPBE single point in our DFT code, with a search for lower electronic states, 4 runs (148 to 151 atoms): 17 to 62 s each on 16 vCPUs (AMD EPYC, Intel Xeon).", "HSE06-D3(BJ) single point in our DFT code, with a search for lower electronic states, 3 runs (148 to 150 atoms): 11 to 21 s each on one H200.", "ωB97M-V single point in our DFT code, with a search for lower electronic states, 3 runs (148 to 150 atoms): 18 to 25 s each on one H200.", "HSE06-D3(BJ) single point in our DFT code, with a search for lower electronic states (151 atoms): 15 s on one H100.", "ωB97M-V single point in our DFT code, with a search for lower electronic states (151 atoms): 22 s on one H100.", "search for a molecule's low forms with the learned potential OrbMol-v2, 4 runs (2 to 3 atoms): 8 to 16 s each on 8 vCPUs (AMD EPYC).", "r²SCAN+rVV10 relaxation of a molecule in our DFT code, with the learned potential OrbMol-v2 choosing the steps, 4 runs (2 to 3 atoms): 12 to 45 s each on 16 vCPUs (AMD EPYC).", "r²SCAN+rVV10 single point of a molecule in our DFT code, with a search for lower electronic states, 4 runs (2 to 3 atoms): 32 to 67 s each on 8 vCPUs (AMD EPYC, AMD EPYC 9755).", "rev-vdW-DF2 single point of a molecule in our DFT code, with a search for lower electronic states, 4 runs (2 to 3 atoms): 18 to 36 s each on 8 vCPUs (AMD EPYC, AMD EPYC 9755).", "RPBE single point of a molecule in our DFT code, with a search for lower electronic states, 4 runs (2 to 3 atoms): 9 to 20 s each on 8 vCPUs (AMD EPYC, Intel Xeon).", "HSE06-D3(BJ) single point of a molecule in our DFT code, with a search for lower electronic states, 4 runs (2 to 3 atoms): 18 to 37 s each on 8 vCPUs (AMD EPYC, AMD EPYC 9755).", "ωB97M-V single point of a molecule in our DFT code, with a search for lower electronic states, 4 runs (2 to 3 atoms): 49 to 155 s each on 8 vCPUs (AMD EPYC, AMD EPYC 9755).", "r²SCAN+rVV10 single point of the bulk crystal in our DFT code, with a search for lower electronic states (2 atoms): 3 s on 16 vCPUs (AMD EPYC).", "rev-vdW-DF2 single point of the bulk crystal in our DFT code, with a search for lower electronic states (2 atoms): 4 s on 16 vCPUs (AMD EPYC).", "RPBE single point of the bulk crystal in our DFT code, with a search for lower electronic states (2 atoms): 3 s on 16 vCPUs (AMD EPYC).", "HSE06-D3(BJ) single point of the bulk crystal in our DFT code, with a search for lower electronic states (2 atoms): 16 s on 16 vCPUs (AMD EPYC).", "ωB97M-V single point of the bulk crystal in our DFT code, with a search for lower electronic states (2 atoms): 17 s on one H200."]}